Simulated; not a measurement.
{"material": "amorphous Ti₅₉Nb₂₈Si₁₃ oxide", "family": "optical oxide films and glasses", "design": {"base": "Ti", "second": "Si", "second_percent": 13, "third": "Nb", "third_percent": 28, "fourth": null, "fourth_percent": 0}, "nominal_atomic_percent": {"Nb": 8.92, "O": 68.15, "Si": 4.14, "Ti": 18.79}, "method": "One cell of this glass, which learned potentials quenched from the melt and DFT then relaxed. One cell's values scatter about the glass's. Springs kept the hot anions from pairing. So fast a quench leaves more disorder than a real glass has, and the composition may really crystallise or unmix. VASP then calculated the cells in r²SCAN+rVV10 at one k-point, without spin. A cell counts as relaxed if no force is over 0.15 eV/Å. A learned potential proposes how the ions follow a strain or a field, and directions in which it slides are pinned. That can leave one cell's modulus a fifth too high. The moduli are Voigt's averages, an upper bound. Neighbours are counted within 1.32 times the cation's usual distance to its three nearest anions, and their means are over the cations. The mean bond length averages each kind of bond's median. The formation energy is from the elements' crystals and molecules, whose runs had their own cutoff and k-meshes, with no correction. The electrons' responses are plain r²SCAN's. The spectrum is of independent electrons on a finer mesh, with the empty bands raised by HSE06's shift. Tauc's line is fitted where α is 30,000 to 200,000 per cm, and no gap is given where it ends well below the cells' lowest transitions. The index is at 633 nm, from ε∞ in a finite field, with that spectrum's dispersion.", "check_against_measurements": {"summary": "Against measurements on dense films and bulk glasses of oxides and oxynitrides, this method's mean error, and its root-mean-square error in a change, were: density 1% low and 5% (45 cases); Young's modulus 18% low and 21% (29 cases); index 1% high and 3% (34 cases); dielectric constant κ 3% low and 37% (76 cases); Tauc gap 13% low and 23% (31 cases, and 1 with no value). Over amorphous materials of all sorts, they were 1% high and 2% for 50 bond lengths, and 1% high and 13% for 53 coordination numbers. No formation energy or thermal conductivity was compared.", "properties": {"density": {"bar": "met", "least_change_taken_as_resolved": "12%"}, "Young's modulus": {"bar": "missed, with an error in a change of 21% (23% among films), against a bar of 11% and 64% for predicting no change", "least_change_taken_as_resolved": "26%"}, "refractive index": {"bar": "missed, with an error in a change of 4.1% among films, against a bar of 3.5% and 19% for predicting no change", "least_change_taken_as_resolved": "7%"}, "dielectric constant κ": {"bar": "missed, with an error in a change of 37% (45% among films), against a bar of 15% and 90% for predicting no change", "least_change_taken_as_resolved": "57%"}, "Tauc gap": {"bar": "missed, with an error in a change of 23%, against a bar of 9% and 39% for predicting no change", "least_change_taken_as_resolved": "26%"}, "mean bond length": {"bar": "missed, with an error in a change of 2.7% among films, against a bar of 2% and 22% for predicting no change", "least_change_taken_as_resolved": "4%"}, "mean coordination number": {"bar": "missed, with an error in a change of 13% (15% among films), against a bar of 10% and 69% for predicting no change", "least_change_taken_as_resolved": "17%"}}}, "atoms_in_the_cell": {"Nb": 8, "O": 66, "Si": 4, "Ti": 19}, "density_g_per_cm3": 3.821, "youngs_modulus_gpa": 89.701, "mean_coordination": 5.355, "mean_bond_length_angstrom": 1.918, "formation_energy_ev_per_atom": -3.094, "static_dielectric_constant": 21.032, "refractive_index": 2.213, "tauc_gap_ev": 4.047, "bulk_modulus_gpa": 71.86, "shear_modulus_gpa": 34.715, "electronic_dielectric_constant": 4.632, "hse06_gap_between_levels_at_gamma_ev": 3.961, "failures": [], "structure_from_the_learned_potential": {"cubic_cell_side_angstrom": 10.693, "positions_angstrom": {"Nb": [[8.034, 9.88, 7.607], [8.195, 6.525, 9.907], [8.922, 2.172, 9.567], [8.584, 7.934, 4.955], [0.705, 2.913, 1.603], [0.652, 6.492, 1.064], [1.458, 2.415, 4.547], [5.284, 2.838, 8.739]], "O": [[3.254, 0.614, 10.159], [4.713, 3.468, 10.438], [10.483, 8.038, 1.511], [0.162, 1.821, 9.194], [5.683, 4.495, 4.309], [8.21, 8.152, 6.835], [3.352, 4.153, 8.476], [8.502, 3.946, 5.357], [5.35, 7.762, 2.072], [0.492, 10.429, 3.033], [1.94, 3.954, 0.597], [8.173, 10.119, 5.431], [6.953, 7.677, 4.098], [7.354, 3.133, 8.847], [4.18, 1.982, 7.354], [0.951, 9.664, 10.443], [8.359, 4.427, 2.878], [6.461, 10.359, 3.333], [7.668, 7.88, 0.841], [9.014, 10.448, 1.031], [1.48, 5.657, 7.34], [9.764, 6.061, 10.644], [1.651, 0.281, 7.766], [3.586, 8.179, 4.051], [2.488, 0.988, 5.155], [8.765, 8.279, 9.319], [9.956, 10.455, 7.422], [8.537, 5.464, 8.358], [5.944, 6.743, 8.893], [8.878, 9.007, 3.331], [2.178, 2.514, 2.815], [9.656, 3.34, 0.452], [0.749, 4.279, 5.029], [6.681, 2.629, 2.425], [10.599, 1.259, 5.345], [0.281, 5.188, 2.336], [3.438, 7.054, 8.468], [8.52, 0.387, 9.304], [1.591, 6.135, 9.952], [4.186, 10.054, 7.991], [10.479, 2.85, 3.265], [9.611, 6.4, 4.618], [5.9, 4.248, 7.419], [0.868, 8.019, 8.085], [7.119, 5.952, 6.291], [4.485, 8.625, 10.353], [4.201, 6.085, 0.14], [6.499, 10.172, 0.952], [6.723, 0.354, 7.058], [8.673, 1.039, 3.272], [5.737, 1.235, 9.42], [0.767, 1.207, 0.866], [3.566, 5.481, 3.281], [1.439, 2.76, 6.846], [9.252, 2.687, 7.561], [2.263, 7.347, 1.599], [2.558, 9.134, 6.195], [3.973, 5.512, 6.038], [4.668, 10.287, 5.421], [3.169, 3.511, 5.059], [7.256, 5.111, 0.292], [10.496, 8.973, 5.369], [7.693, 1.99, 0.427], [6.647, 9.489, 9.046], [6.498, 2.009, 5.03], [5.061, 7.87, 6.269]], "Si": [[3.986, 8.776, 5.484], [4.12, 4.743, 4.588], [1.816, 6.773, 8.475], [4.562, 7.192, 9.682]], "Ti": [[3.35, 0.501, 6.759], [2.492, 4.278, 6.83], [1.54, 0.518, 9.819], [7.844, 9.475, 10.515], [0.02, 9.894, 1.362], [3.739, 7.157, 2.586], [7.805, 4.288, 7.198], [7.101, 3.454, 4.091], [3.295, 4.595, 10.29], [5.568, 6.266, 7.007], [7.873, 3.752, 1.239], [9.777, 10.547, 4.18], [6.45, 0.256, 5.172], [9.929, 4.675, 4.14], [4.814, 10.28, 9.59], [0.017, 1.612, 7.235], [7.392, 0.86, 2.009], [0.797, 9.321, 6.847], [6.84, 8.619, 2.458]]}}, "structure_relaxed_by_dft": {"cubic_cell_side_angstrom": 10.703, "positions_angstrom": {"Nb": [[8.058, 9.874, 7.609], [8.175, 6.554, 9.942], [8.925, 2.175, 9.583], [8.593, 7.921, 4.951], [0.698, 2.937, 1.592], [0.663, 6.494, 1.062], [1.457, 2.428, 4.523], [5.295, 2.864, 8.747]], "O": [[3.243, 0.638, 10.153], [4.771, 3.461, 10.489], [10.505, 8.048, 1.53], [0.145, 1.811, 9.189], [5.726, 4.476, 4.333], [8.232, 8.15, 6.844], [3.422, 4.16, 8.529], [8.532, 3.941, 5.343], [5.372, 7.755, 2.059], [0.437, 10.486, 3.03], [1.921, 3.969, 0.553], [8.174, 10.116, 5.445], [6.954, 7.648, 4.115], [7.356, 3.122, 8.837], [4.178, 2.033, 7.335], [0.947, 9.662, 10.443], [8.386, 4.381, 2.861], [6.453, 10.331, 3.349], [7.661, 7.905, 0.831], [9.019, 10.463, 1.049], [1.523, 5.609, 7.366], [9.745, 6.098, 10.682], [1.642, 0.282, 7.754], [3.614, 8.175, 4.068], [2.48, 0.987, 5.153], [8.752, 8.318, 9.321], [9.959, 10.484, 7.43], [8.526, 5.466, 8.398], [5.945, 6.763, 8.905], [8.86, 9.005, 3.343], [2.19, 2.556, 2.791], [9.645, 3.33, 0.442], [0.765, 4.262, 4.997], [6.639, 2.633, 2.422], [10.608, 1.269, 5.348], [0.288, 5.134, 2.305], [3.423, 7.07, 8.482], [8.517, 0.388, 9.315], [1.551, 6.184, 9.972], [4.185, 10.085, 7.989], [10.488, 2.802, 3.258], [9.632, 6.396, 4.586], [5.925, 4.271, 7.428], [0.859, 8.01, 8.056], [7.157, 5.963, 6.289], [4.473, 8.655, 10.356], [4.209, 6.102, 0.133], [6.497, 10.209, 0.948], [6.722, 0.343, 7.067], [8.603, 1.062, 3.324], [5.747, 1.252, 9.409], [0.769, 1.217, 0.852], [3.623, 5.468, 3.277], [1.458, 2.767, 6.852], [9.276, 2.714, 7.574], [2.274, 7.321, 1.628], [2.557, 9.139, 6.204], [4.006, 5.495, 6.047], [4.662, 10.301, 5.434], [3.189, 3.496, 5.058], [7.239, 5.129, 0.282], [10.496, 9.014, 5.365], [7.691, 1.985, 0.436], [6.636, 9.508, 9.055], [6.49, 2.011, 5.066], [5.069, 7.879, 6.294]], "Si": [[3.99, 8.783, 5.506], [4.157, 4.725, 4.595], [1.806, 6.768, 8.477], [4.555, 7.219, 9.684]], "Ti": [[3.345, 0.539, 6.755], [2.563, 4.243, 6.86], [1.525, 0.519, 9.837], [7.838, 9.511, 10.522], [0.011, 9.897, 1.358], [3.771, 7.156, 2.601], [7.84, 4.297, 7.211], [7.129, 3.413, 4.104], [3.356, 4.572, 10.344], [5.606, 6.273, 7.013], [7.838, 3.749, 1.233], [9.764, 10.588, 4.212], [6.454, 0.25, 5.195], [9.94, 4.668, 4.118], [4.821, 10.309, 9.584], [0.024, 1.624, 7.241], [7.357, 0.875, 2.019], [0.803, 9.34, 6.846], [6.861, 8.627, 2.488]]}}, "run_times": ["melt and quench on the learned potential PET-MAD-S 1.6 (with VASP's single points, to correct its pressure), 6 runs (97 to 104 atoms): 7,114 to 7,956 s each on 4 vCPUs (AMD EPYC).", "r²SCAN+rVV10 relaxation in VASP, 6 runs (97 to 104 atoms): 710 to 3,154 s each on 16 vCPUs (AMD EPYC, Intel Xeon).", "r²SCAN response to a field in VASP, 4 runs (97 to 104 atoms): 1,339 to 4,470 s each on 16 vCPUs (AMD EPYC, Intel Xeon).", "r²SCAN+rVV10 force constants in VASP, 4 runs (97 to 104 atoms): 708 to 1,472 s each on 16 vCPUs (AMD EPYC, Intel Xeon).", "r²SCAN+rVV10 elastic constants in VASP, 6 runs (97 to 104 atoms): 1,311 to 2,344 s each on 16 vCPUs (AMD EPYC, Intel Xeon).", "HSE06 levels in VASP, 4 runs (97 to 104 atoms): 151 to 317 s each on 16 vCPUs (AMD EPYC, Intel Xeon).", "r²SCAN optical spectrum in VASP, 4 runs (97 to 104 atoms): 999 to 1,279 s each on 16 vCPUs (AMD EPYC).", "r²SCAN response to a field in VASP (again, by damped steps, as the Born charges had missed their sum rule) (97 atoms): 4,048 s on 16 vCPUs (AMD EPYC)."]}